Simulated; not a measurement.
{"formula": "Ti7Nb3", "space_group": "Immm", "property": "plasma frequency and Fermi velocity", "method": {"name": "r²SCAN", "program": "The DFT code and BoltzTraP2 26.3.1", "known_error": "In our tests on 28 metals, its plasma frequencies missed the measured ones by 13% in the median and were mostly too high, most of all in the magnets Fe and FeSn, at 1.7 and 2.6 times the measured."}, "notes": ["BoltzTraP2 interpolated the bands from 7774 irreducible k-points. The sums over the Fermi surface are at 300 K, without spin–orbit coupling. The plasma frequency is Drude's, unscreened. All electrons are taken to have one mean free path λ, which isn't calculated. Correlations that make electrons heavier are left out.", "These are the figures of the magnetic order that is given, and can change much with that order."], "caution": "The crystal's structure or ground state is in some doubt; see the notes after the results.", "structure": {"cell": {"a": 4.562, "b": 5.589, "c": 13.671}, "sites": [["Ti", "2a", 0, 0, 0], ["Ti", "4j", 0.5, 0, 0.3006], ["Ti", "8l", 0, 0.2475, 0.3983], ["Nb", "2d", 0.5, 0, 0.5], ["Nb", "4i", 0, 0, 0.1989]], "relaxed_in": "r²SCAN", "starting_structure": "a calculated one from the Alexandria database"}, "values": {"plasma_frequency_eV": 3.11, "rms_fermi_velocity_1e5_m_per_s": 2.3, "resistivity_times_mean_free_path_1e-16_ohm_m2": 12.8, "lowest_plasma_frequency_eV": 3.07, "highest_plasma_frequency_eV": 3.16, "resistivity_times_mean_free_path_along_best_axis_1e-16_ohm_m2": 11.8, "resistivity_times_mean_free_path_along_worst_axis_1e-16_ohm_m2": 14.1, "spin_polarisation_of_current_percent": 5}, "ground_state": {"method": "r²SCAN", "program": "dft", "energy_above_hull_meV_per_atom": 67, "magnetic_order": "ferromagnetic", "kind_of_order_is_decided_in_this_method": false}, "notes_on_the_results": {"notes": ["The plasma frequency is 3.16 eV along a, 3.10 along c and 3.07 along b, with a root mean square of 3.11.", "The resistivity times λ is 11.8 × 10⁻¹⁶ Ω m² along a, 12.6 along c and 14.1 along b, with a harmonic mean of 12.8.", "The mean plasma frequency is 2.25 eV for the majority spin and 2.15 eV for the minority spin, which add in squares. In these sums the two spins have 0.59 and 0.63 states per eV and atom, with root-mean-square velocities of 2.39 and 2.22 × 10⁵ m/s. With one relaxation time, the current's spin polarisation is 5%, in favour of the majority spin.", "The remaining notes are on the crystal's structure and ground state.", "The crystal's relaxation began in space group C2/m with 10 atoms in the primitive cell, and ended within 0.03 Å of the higher symmetry of space group Immm.", "The magnetic order is undecided, since the lowest states are too close to rank with confidence. DFT often gives a metal weak moments that the real one lacks, so this one's may not be real."]}, "run_times": {"this_property": ["r²SCAN single point with band energies, 23 runs (10 atoms, 576 k-points, spin-polarised): from 37 s (bands at 116 k-points) to 73 s (bands at 671 k-points) on 16 vCPUs (AMD EPYC), summing to 22 min.", "BoltzTraP2, band interpolation and Boltzmann transport, 4 runs (10 atoms): from 8 s (21 bands, 116 irreducible k-points) to 52 s (22 bands, 2,684 irreducible k-points) on 4 vCPUs (AMD EPYC), summing to 79 s.", "BoltzTraP2, band interpolation and Boltzmann transport (10 atoms, 22 bands, 7,774 irreducible k-points): 2.7 min on 32 vCPUs (Intel Xeon).", "Together these used 7.4 vCPU-hours."]}}